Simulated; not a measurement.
{"formula": "Ba2MgPd3Sb4", "space_group": "P-4m2", "property": "relaxed structure and formation energy", "method": {"name": "r²SCAN+rVV10", "program": "dft"}, "notes": ["A learned potential took the relaxation's first steps, and DFT finished it. No distortion of lower symmetry was looked for, except any that an order of spins or orbitals brings, so the crystal may be unstable against one.", "The values with spin–orbit coupling rest on a further run, with no atom moved. All the others leave it out.", "The hull is built from a list of measured and predicted phases of these elements, in the same method. Most of those were relaxed by a learned potential and then loosely by DFT, which in a few left the potential's cell as it was.", "In our tests the cohesive energies of 22 transition metals missed by 0.4 eV per atom on average, and a compound carries its elements' errors in proportion.", "The states at the Fermi level are averaged over about 0.1 eV.", "A label such as Pd1 counts that element's sites, in the structure's order.", "Our list of phases has no other structure of this formula, so none was compared."], "values": {"formation_energy_eV_per_atom": -0.879, "energy_above_hull_meV_per_atom": 15, "cohesive_energy_eV_per_atom": 3.96, "band_gap_eV": 0.0, "states_at_fermi_level_per_eV_per_atom": 0.34, "unenhanced_sommerfeld_coefficient_mJ_per_K2_per_mol_of_atoms": 0.79, "density_g_per_cm3": 7.33, "volume_Å3_per_atom": 25.04, "magnetic_order": "none", "formation_energy_with_spin_orbit_eV_per_atom": -0.877, "band_gap_with_spin_orbit_eV": 0.0, "states_at_fermi_level_with_spin_orbit_per_eV_per_atom": 0.33, "dimensions_of_bonding": 3, "is_polar": false, "nearest_neighbours_Å": {"Pd–Sb": 2.71, "Mg–Sb": 2.83, "Ba–Sb": 3.59}, "neighbours": {"Ba": "8 Sb (4 at 3.59 and 4 at 3.62 Å), 6 Pd (4 at 3.63 and 2 at 3.71 Å) and 2 Mg at 3.71 Å", "Mg": "4 Sb at 2.83 Å, 4 Pd at 3.34 Å and 4 Ba at 3.71 Å", "Pd1": "4 Sb at 2.83 Å, 4 Mg at 3.34 Å and 4 Ba at 3.71 Å", "Pd2": "5 Sb (4 at 2.71 and 1 at 2.73 Å) and 4 Ba at 3.63 Å", "Sb1 and Sb2": "4 Pd at 2.71 Å, 4 Sb at 3.34 Å and 4 Ba at 3.62 Å", "Sb3": "3 Pd (1 at 2.73 and 2 at 2.83 Å), 2 Mg at 2.83 Å and 4 Ba at 3.59 Å"}, "lowest_mixture_of_other_formulas": [{"formula": "BaPd2Sb2", "space_group": "P4/nmm", "share_of_atoms": 0.75, "formation_energy_eV_per_atom": -0.873, "structure_is_from": "the Materials Project"}, {"formula": "BaMg2Sb2", "space_group": "P-3m1", "share_of_atoms": 0.25, "formation_energy_eV_per_atom": -0.958, "structure_is_from": "the Materials Project"}], "energy_above_that_mixture_meV_per_atom": 15}, "structure": {"cell": {"a": 4.721, "c": 11.235}, "sites": [["Ba", "2g", 0, 0.5, 0.2552], ["Mg", "1a", 0, 0, 0], ["Pd", "1b", 0.5, 0.5, 0], ["Pd", "2g", 0, 0.5, 0.6187], ["Sb", "1c", 0.5, 0.5, 0.5], ["Sb", "1d", 0, 0, 0.5], ["Sb", "2g", 0, 0.5, 0.8613]], "relaxed_in": "r²SCAN+rVV10", "before_relaxation": {"source": "a calculated one from the Alexandria database", "space_group": "P-4m2", "cell": {"a": 4.753, "c": 11.45}, "sites": [["Ba", "2g", 0, 0.5, 0.2543], ["Mg", "1a", 0, 0, 0], ["Pd", "1b", 0.5, 0.5, 0], ["Pd", "2g", 0, 0.5, 0.6209], ["Sb", "1c", 0.5, 0.5, 0.5], ["Sb", "1d", 0, 0, 0.5], ["Sb", "2g", 0, 0.5, 0.8608]]}}, "notes_on_the_results": {"notes": ["The formation energy is relative to bcc Ba, hcp Mg, fcc Pd (ferromagnetic in r²SCAN+rVV10, unlike the real metal; the moments lower that metal by about 10 meV per Pd atom) and rhombohedral Sb.", "No lower state came from starting with parallel spins."], "on_the_method": {"known_error": "On compounds with a large volume per atom in our tests, it missed measured formation enthalpies by 0.06 eV per atom and volumes by 1.7% on average. Its competing phases and elements may have used any of our builds. Put on one zero, their energies agreed within 0.13 meV per atom in nine of ten, but about one magnetic run in fifty ended in another state."}}, "run_times": {"relaxation_and_ground_state": ["The learned potential PET-MAD, first guess at the structure, which DFT may not use (10 atoms): 12 s on 4 vCPUs (AMD EPYC).", "r²SCAN+rVV10 single point, 5 runs (10 atoms): from 14 s (128 k-points, light settings) to 28 s (384 k-points) on 4 vCPUs (AMD EPYC), summing to 1.7 min.", "r²SCAN+rVV10 relaxation (10 atoms, 144 k-points, 5 steps): 14 s on 16 vCPUs (AMD EPYC).", "r²SCAN+rVV10 single point with band energies (10 atoms, 196 k-points, bands at 101 k-points): 18 s on 16 vCPUs (AMD EPYC).", "r²SCAN+rVV10 single point with density of states (10 atoms, 72 k-points, 576-point k-mesh for the density of states): 15 s on 16 vCPUs (AMD EPYC).", "r²SCAN+rVV10+SOC single point with density of states (10 atoms, 72 k-points, 576-point k-mesh for the density of states): 35 s on 16 vCPUs (AMD EPYC).", "Together these used 29 vCPU-minutes."]}}